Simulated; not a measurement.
{"formula": "NiV2S4", "space_group": "C2/m", "property": "vacancy", "of": {"defect": "Ni vacancy", "charge": 0}, "method": {"name": "r²SCAN supercell, relaxed in a fixed cell", "program": "dft", "known_error": "In 25 pure metals the vacancy's energy was 0.3 eV from the measured one on average and up to 1.1 eV off; no alloy or metallic compound was checked, and of magnetic compounds only two oxides, whose O vacancies were 0.3 and 0.9 eV too high."}, "notes": ["It is in a ferrimagnetic supercell of 63 atoms that repeats every 10.3 Å.", "In the compound the chemical potential of Ni is at most its element's, and wherever it is lower, the vacancy costs less by as much.", "The remaining notes are on the crystal's structure and ground state.", "Without a U, r²SCAN can turn an insulating sulfide or selenide with moments into a metal, as r²SCAN did GaV₄S₈ in our tests, though most such metals had no gap in HSE06 either.", "r²SCAN can give a metal moments that are too large, or that the real one lacks, and can choose the wrong order."], "values": {"formation_energy_with_its_atom_put_in_its_element_eV": 0.97, "the_same_with_no_atom_moved_eV": 1.26, "element_as": "ferromagnetic fcc Ni (space group Fm-3m)", "change_of_net_moment_muB": 0.0}, "structure": {"cell": {"a": 12.39, "b": 3.44, "c": 5.863, "beta": 115.76}, "sites": [["Ni", "2a", 0, 0, 0], ["V", "4i", 0.2623, 0, 0.2965], ["S", "4i", 0.1158, 0, 0.4477], ["S", "4i", 0.3655, 0, 0.0216]], "relaxed_in": "r²SCAN", "starting_structure": "a calculated one from the Materials Project"}, "ground_state": {"method": "r²SCAN", "program": "dft", "energy_above_hull_meV_per_atom": 10, "magnetic_order": "ferrimagnetic"}, "notes_on_the_results": {"notes": ["Relaxing moves the nearest atoms: 6 S by 0.05 Å outwards on average.", "A learned potential (PET-OMat) gave DFT its first guess, and found no other low minimum by pushing the atoms around this vacancy."]}, "run_times": {"this_property": ["The learned potential PET-OMat, relaxations of a supercell with a vacancy (62 atoms, 1 defect position): 26 s on 16 vCPUs (Intel Xeon).", "r²SCAN relaxation in a fixed cell, 2 runs (16 k-points, spin-polarised, 5 steps): 46 s (62 atoms) and 49 s (63 atoms) on 16 vCPUs (AMD EPYC).", "r²SCAN single point, 3 runs (spin-polarised): from 23 s (7 atoms, 1,296 k-points) to 2.8 min (62 atoms, 144 k-points) on 16 vCPUs (AMD EPYC), summing to 3.6 min.", "r²SCAN single point (7 atoms, 144 k-points, spin-polarised): 14 s on 4 vCPUs (AMD EPYC).", "Together these used 92 vCPU-minutes.", "Its runs, timed or not, include those on the perfect crystal, but not any shared ones behind its element's energy."]}}